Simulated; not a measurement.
{"fragment": "N2", "formula": "N2", "covered_by": "Cl*, 10 in the cell, or 8.9 a nm²", "face": "Mo(110)", "about": "Part of a network of reactions for the thermal atomic layer deposition of Mo on itself. The slab was cut from the crystal at rev-vdW-DF2's lattice (a = 3.149 Å), and is 6.7 Å thick, with its lowest 50% of atoms held. In rev-vdW-DF2's tests of this slab with Cl, CO and an adatom, a finer k-mesh than the energies' moved an energy of adsorption by up to 0.03 eV (1.5%), a wider cell (where the site was the same) by 0.02 eV (0.8%), and more held layers by 0.02 eV (0.9%), where the percentages are of those energies' mean size. ", "method": "Plane-wave PAW DFT in our DFT code. rev-vdW-DF2 made the structures and vibrations, from starts that learned potentials proposed, and r²SCAN+rVV10, optB88-vdW and RPBE are single points on those structures. optB88-vdW is close kin to rev-vdW-DF2, so their agreement shows little. RPBE has no dispersion, so it binds large fragments too weakly, to the slab and to each other. A star marks what is adsorbed. Energies are electronic, with no zero-point energy unless they say so. PET-MAD ran with D3 dispersion. The slab is Mo64, with its lowest 32 atoms held, in a cell of 1.12 nm² by 25 Å, with a dipole correction. Its k-mesh is 2×2 shifted for structures and 3×3 for energies, which are extrapolated from a Gaussian smearing of 0.2 eV. Each energy had a search for lower electronic states. rev-vdW-DF2's also tested for a magnet, and the other methods have spin only where it found one. In a bond or a structure the slab's atoms are marked (s) and the layer's (l), and z is from the slab's highest atom under the layer alone. Atoms count as bonded within 1.22 times the sum of their covalent radii plus 0.1 Å, and hollows of different stacking aren't told apart. Wavenumbers are with the slab held still, so by the reduced mass the stretch of a bond to one of its atoms is too low, by up to about half where that atom is much the lighter. The layer is held still too, so the stretch of a heavy atom's bond to one of its light atoms can be several times too low. The layer's copies are spectators, and whatever the equation names is added to them. Every structure has that same count, which stay whole on the slab but are arranged anew, and its energy is taken against the layer alone, as its own search arranged it, which needn't be the lowest way. What is added can squeeze the spectators into the rest of a small cell, which can cost more than on a wide face at this coverage. Only a metal atom that is added, bare or in a complex, may bond to spectators, and not if one of its ligands is their like. Any other bond to one counts as another species, and so as another step. Whether such a layer would form, or last at a process's temperature, isn't tested here.", "the_layer_alone_in_rev-vdW-DF2": {"copies_by_their_bonds": {"Cl to 3 Mo": 10}}, "known_errors": ["Against 9 binding energies of H, O and small molecules on Ru, Rh and Ir, derived from measurements, the mean absolute error was 0.33 eV (29% of the mean size) in rev-vdW-DF2, 0.49 (43%) in r²SCAN+rVV10, 0.33 (29%) in optB88-vdW and 0.29 (25%) in RPBE. In rev-vdW-DF2, all of them were too strong. RPBE's error is mostly that of NH₃ and two alkanes, which it binds too weakly or not at all. In rev-vdW-DF2, 7 differences between them of over 0.2 eV (0.61 on average) were 25% off, and 100% had the right sign. So rev-vdW-DF2 missed our pass mark (0.2 eV and 25%, with differences under 50% off and 85% right in sign). Trends between faces are barely tested. No measured case had a halogen, a precursor or a large ligand, or was on Mo or a compound.", "That check is of clean faces. Among spectators only two values were checked, water's binding among O on Ru and CO's barrier to burning among O on Rh (with 0.44 of a layer, against the measured 0.5), and the mean absolute error was 0.18 eV (20% of the mean size) in rev-vdW-DF2, 0.33 (37%) in r²SCAN+rVV10, 0.18 (21%) in optB88-vdW and 0.27 (30%) in RPBE. These are too few for a pass.", "A lower arrangement may exist. A fragment that is no step's reactant has seldom had such a start.", "Of 161 random states and tops on covered faces, a search twice as long from another seed found one lower by over 0.1 eV for 29 (18%), by 1.12 eV at most, and only a higher one for 25. It found one for 1 of the 2 that had none.", "In 14 random cases with no spin in the narrower cells, VASP's r²SCAN+rVV10 gave the saddles' heights over their two ends within 0.008 eV of this program's on average (1.0% of their mean size), and 0.04 eV at worst."], "search": "The learned potential PET-MAD relaxed 72 starts, and then 32 changes to the lowest. One more had DFT's state on the clean face, held while the spectators settled. Another learned potential relaxed the lowest again. DFT relaxed 6 of the proposed structures.", "reaction": "N2(g) → N2*", "its_energy_eV": {"covered": {"rev-vdW-DF2": -0.11, "r²SCAN+rVV10": -0.13, "optB88-vdW": -0.16, "RPBE": 0.06, "range": "0.22 eV, 191% of their mean size (0.05 eV without RPBE)", "signs": "differ, but only by RPBE's"}, "clean": {"rev-vdW-DF2": -1.61, "r²SCAN+rVV10": -1.8, "optB88-vdW": -1.5, "RPBE": -0.78}}, "rise_from_the_clean_face_eV": {"rev-vdW-DF2": 1.5, "r²SCAN+rVV10": 1.67, "optB88-vdW": 1.34, "RPBE": 0.84, "range": "0.83 eV, 62% of their mean size (0.33 eV without RPBE)", "signs": "agree"}, "in_rev-vdW-DF2": {"bonded": "it lies clear of the slab", "bonded_on_the_clean_face": "N to 3 Mo (×2)", "bonds_to_the_slab_Å": "none, and the nearest contact is 4.77 Å", "own_bonds_Å": {"N1–N2": 1.1}, "bader_charge_e": -0.01, "bader_charges_e": {"N1": -0.01, "N2": -0.0}, "work_function_eV": {"the_layer_alone": 4.63, "with_it": 4.62}, "wavenumbers_cm-1": "6 23 40 50 51 2349", "to_the_nearest_spectators_Å": ["N1–Cl(l) 3.54", "N2–Cl(l) 3.56", "N1–Cl(l) 3.64"], "structure_Å": "N1 0.00 0.00 4.29; N2 -1.01 0.38 4.50; Cl(l) 0.86 2.27 1.71; Cl(l) -2.91 -0.81 1.73; Cl(l) -0.30 -2.56 1.73"}, "notes": ["N2* is bound differently on the clean face (N to 3 Mo (×2)), so the two faces' values are of unlike states."], "run_times": ["a search for a fragment's layers with the learned potential PET-MAD (80 atoms): 1,005 s on 16 vCPUs (AMD EPYC).", "anneals by molecular dynamics, and relaxations with a learned potential, and not DFT (74 atoms): 76 s on one shared H100.", "relaxations with a learned potential, and not DFT, 2 runs (74 to 76 atoms): 2 s each on one shared H100.", "rev-vdW-DF2 relaxation of a slab in our DFT code, 11 runs (74 to 76 atoms): 44 to 279 s each on 16 vCPUs (AMD EPYC, Intel Xeon).", "rev-vdW-DF2 single point on a slab in our DFT code, with a search for lower electronic states, 4 runs (74 to 76 atoms): 24 to 526 s each on 16 vCPUs (AMD EPYC).", "a search for a fragment's poses with the learned potential PET-MAD (66 atoms): 85 s on 16 vCPUs (AMD EPYC).", "a search for a fragment's poses among spectators with the learned potential PET-MAD (76 atoms): 205 s on 16 vCPUs (Intel Xeon).", "a search for spectators' places around a held fragment with the learned potential PET-MAD (76 atoms): 67 s on 16 vCPUs (AMD EPYC).", "r²SCAN+rVV10 single point on a slab in our DFT code, with a search for lower electronic states, 2 runs (74 to 76 atoms): 152 to 462 s each on 16 vCPUs (AMD EPYC).", "optB88-vdW single point on a slab in our DFT code, with a search for lower electronic states, 2 runs (74 to 76 atoms): 42 to 49 s each on 16 vCPUs (AMD EPYC).", "RPBE single point on a slab in our DFT code, with a search for lower electronic states, 2 runs (74 to 76 atoms): 41 to 72 s each on 16 vCPUs (AMD EPYC, Intel Xeon).", "rev-vdW-DF2 force constants of an adsorbate by finite differences in our DFT code (76 atoms): 365 s on 16 vCPUs (Intel Xeon)."]}